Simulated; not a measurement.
{"formula": "VO2", "space_group": "Imm2", "property": "phonon spectrum", "method": {"name": "harmonic phonons by finite displacements in r²SCAN+U", "program": "Our DFT code for the forces and phonopy 4.13 for the interpolation, with our own scripts for the force constants and sums", "known_error": "In our tests of r²SCAN, 11 of 136 crystals with a measured structure had an imaginary mode, and in 7 crystals whose lowest mode was at 20i to 73i cm⁻¹, VASP's lay within 9 cm⁻¹ of it."}, "notes": ["The force constants are from frozen waves at 9 distinct wavevectors, on a superlattice that is at least 12 Å across.", "Its magnetic state has less symmetry than its space group, as has any distortion that comes with it, which can split modes, and where it makes two kinds of one named point, the softer is listed.", "The LO–TO splitting is from Born charges and ε∞ found by perturbation theory in our DFT code with PBEsol+U, on the crystal as relaxed in PBEsol+U, with a U of 2.4 eV on V, so the longitudinal modes and the highest frequency are less sure than the rest.", "The optical frequencies at Γ are without the shift of the longitudinal modes.", "The zone's boundary is listed only where a wave doubles the cell.", "The dispersion's lines are in the reciprocal axes of the conventional cell, and run from Γ up to the wave that doubles the primitive cell. A point with * is interpolated, which is least sure for the lowest branches, and can make a real mode imaginary. At ζ = 0 the longitudinal modes have their shift for that direction. A mode with * that lies below the lowest calculated one may be the interpolation's own error. The moments make some equivalent directions unlike. Each line is only one of those, and its indices don't say which.", "A negative frequency is an imaginary one.", "Wavevectors q are in the reciprocal axes of the conventional cell.", "The remaining notes are on the crystal's structure and ground state.", "r²SCAN+U can choose the wrong magnetic order, or give one to a crystal that really has none.", "A U can give moments to a compound with one d electron that really has none, as it does the metal SrVO₃, and VO₂, whose ions really pair.", "With a U, an order of the d orbitals can distort a crystal far more than it really does."], "caution": "Some of these results are doubtful; see the notes after them.", "values": {"has_imaginary_modes": true, "most_imaginary_frequency_cm-1": -144, "most_imaginary_at": "q = (1/2, 0, 1/2)", "highest_frequency_cm-1": 756, "optical_frequencies_at_gamma_cm-1": [85, 119, 177, 185, 196, 210, 240, 253, 293, 294, 297, 302, 334, 334, 347, 361, 368, 370, 377, 390, 424, 457, 471, 474, 483, 534, 541, 561, 632, 647, 672, 681, 705], "highest_longitudinal_frequency_at_gamma_cm-1": 740, "frequencies_at_zone_boundary_cm-1": {"q = (1/2, 0, 1/2)": [-144, 97, 116, 176, 176, 203, 216, 220, 224, 226, 259, 292, 303, 314, 328, 332, 348, 366, 366, 386, 408, 411, 429, 439, 458, 466, 479, 493, 554, 562, 619, 668, 679, 696, 711, 727], "q = (1/2, 1/2, 0)": [-130, 115, 126, 164, 167, 206, 217, 219, 222, 232, 274, 277, 312, 315, 328, 332, 357, 359, 364, 375, 403, 409, 433, 448, 452, 462, 481, 498, 559, 572, 614, 659, 677, 705, 710, 723], "q = (0, 0, 1)": [-118, 118, 132, 152, 175, 184, 184, 213, 220, 246, 272, 277, 282, 285, 304, 328, 333, 343, 365, 368, 387, 402, 413, 415, 429, 465, 471, 524, 535, 538, 556, 563, 645, 650, 655, 711], "q = (0, 1/2, 1/2)": [70, 83, 85, 145, 169, 185, 202, 204, 216, 225, 258, 263, 286, 314, 323, 328, 335, 338, 350, 372, 373, 387, 398, 410, 457, 469, 484, 510, 536, 540, 560, 638, 646, 658, 672, 713]}, "dispersion_cm-1": {"(ζ, 0, 0)": {"ζ = 0": [0, 0, 0, 85, 119, 180, 185, 196, 210, 240, 253, 294, 297, 299, 302, 334, 334, 347, 361, 368, 370, 377, 390, 424, 457, 471, 483, 534, 541, 561, 632, 646, 672, 681, 705, 740], "ζ = 1/2*": [-153, 115, 123, 161, 163, 199, 214, 224, 230, 233, 270, 281, 309, 318, 328, 343, 350, 361, 363, 381, 406, 407, 422, 443, 456, 466, 472, 503, 563, 565, 610, 658, 679, 698, 708, 738], "ζ = 7/12*": [-154, 101, 123, 159, 165, 202, 209, 218, 231, 233, 278, 287, 313, 318, 328, 352, 353, 363, 370, 387, 397, 405, 413, 442, 453, 456, 476, 497, 553, 560, 606, 648, 673, 692, 709, 731], "ζ = 1": [-118, 118, 132, 152, 175, 184, 184, 213, 220, 246, 272, 277, 282, 285, 304, 328, 333, 343, 365, 368, 387, 402, 413, 415, 429, 465, 471, 524, 535, 538, 556, 563, 645, 650, 655, 711]}, "(0, ζ, 0)": {"ζ = 0": [0, 0, 0, 109, 170, 177, 185, 196, 221, 240, 253, 293, 295, 297, 322, 334, 337, 347, 366, 368, 370, 377, 390, 425, 457, 471, 474, 529, 534, 541, 561, 632, 647, 672, 682, 705], "ζ = 1/2*": [-20, 76, 128, 143, 160, 174, 186, 193, 221, 229, 261, 281, 290, 306, 321, 329, 333, 342, 362, 372, 379, 390, 394, 410, 447, 471, 473, 524, 530, 543, 557, 612, 647, 663, 677, 705], "ζ = 1": [-118, 118, 132, 152, 175, 184, 184, 213, 220, 246, 272, 277, 282, 285, 304, 328, 333, 343, 365, 368, 387, 402, 413, 415, 429, 465, 471, 524, 535, 538, 556, 563, 645, 650, 655, 711]}, "(0, 0, ζ)": {"ζ = 0": [0, 0, 0, 85, 119, 177, 185, 196, 210, 240, 253, 293, 294, 298, 302, 334, 342, 347, 361, 368, 370, 385, 424, 449, 459, 471, 474, 483, 541, 544, 561, 632, 647, 676, 681, 705], "ζ = 1/2*": [-85, 68, 116, 147, 161, 182, 183, 196, 201, 230, 264, 285, 287, 289, 317, 329, 338, 348, 367, 368, 371, 377, 419, 421, 450, 468, 483, 507, 537, 549, 562, 616, 646, 661, 663, 715], "ζ = 1": [-118, 118, 132, 152, 175, 184, 184, 213, 220, 246, 272, 277, 282, 285, 304, 328, 333, 343, 365, 368, 387, 402, 413, 415, 429, 465, 471, 524, 535, 538, 556, 563, 645, 650, 655, 711]}}, "density_of_states": {"bin_width_cm-1": 40, "percent_of_modes": [0, 1, 3, 4, 7, 9, 6, 9, 10, 9, 7, 7, 4, 4, 3, 3, 6, 6, 1], "percent_imaginary": 2.5}, "mean_frequency_cm-1": null, "zero_point_energy_meV_per_atom": null, "vibrational_entropy_J_per_K_mol_atoms": null, "isochoric_heat_capacity_J_per_K_mol_atoms": null}, "measured": ["Measured on VO2 (low-temperature phase, P21/c): highest zone-centre phonon 710 cm⁻¹ (infrared-active, E perpendicular to a_m, infrared spectroscopy)."], "structure": {"cell": {"a": 3.789, "b": 8.419, "c": 8.45}, "sites": [["V", "2a", 0, 0, 0], ["V", "2a", 0, 0, 0.4049], ["V", "4d", 0, 0.2954, 0.7015], ["O", "2b", 0, 0.5, 0.5465], ["O", "2b", 0, 0.5, 0.848], ["O", "4d", 0, 0.1523, 0.1945], ["O", "4d", 0, 0.1556, 0.5311], ["O", "4d", 0, 0.1598, 0.8472]], "relaxed_in": "r²SCAN+U (U = 1 eV on V)", "starting_structure": "a calculated one from the Materials Project"}, "ground_state": {"method": "r²SCAN+U", "program": "our DFT code", "energy_above_hull_meV_per_atom": 29, "magnetic_order": "antiferromagnetic"}, "notes_on_the_results": {"notes": ["There are imaginary modes at 7 of the 9 wavevectors that were calculated. The lowest calculated mode is 144i cm⁻¹ at q = (1/2, 0, 1/2). It has 74% of its kinetic energy on V and 26% on O, and moves the atoms mostly along b. V moves furthest. So the crystal would distort at 0 K, unless zero-point motion prevents it. Heat can make such a structure stable, which harmonic phonons can't show.", "The sums over the modes don't count as values, since they need every mode to be real. With every imaginary mode, which is 2.5% of all, taken as a real one of the same size, the sums over the zone give a mean frequency of 377 cm⁻¹, a zero-point energy of 70.1 meV per atom, and at 298 K an entropy of 16.9 and a heat capacity of 18.7 J/(K·mol of atoms).", "The forces are those of its calculated antiferromagnetic order at 0 K.", "Its d or f orbitals are ordered, and how its modes split depends on which of their states the search found.", "The remaining notes are on the crystal's structure and ground state.", "The crystal's relaxation began in space group I4/mmm with 12 atoms in the primitive cell, and didn't keep that symmetry.", "The crystal lies 29 meV per atom above another structure of this formula, one from our own calculations in space group P2_1/c.", "Another structure of this formula, a measured one (COD 3000344) in space group P2_1/c, lies 20 meV per atom below the crystal."]}, "run_times": {"this_property": ["Our DFT code, r²SCAN+U single point, 249 runs (spin-polarised): from 98 s (24 atoms, 256 k-points) to 29 min (48 atoms, 128 k-points) on 16 vCPUs (Intel Xeon), summing to 29 h.", "Our DFT code, PBEsol+U single point, 4 runs (24 atoms, spin-polarised): from 10 s (18 k-points, light settings) to 69 s (36 k-points) on 4 vCPUs (Intel Xeon), summing to 1.9 min.", "Our DFT code, PBEsol+U single point (24 atoms, 144 k-points, spin-polarised): 29 s on 16 vCPUs (Intel Xeon).", "Our DFT code, PBEsol+U search for the lowest filling of the orbitals, 2 runs (24 atoms, 9 k-points, spin-polarised, light settings): 8 s to 2.8 min each on 4 vCPUs (Intel Xeon).", "Our DFT code, PBEsol+U relaxation, 2 runs (24 atoms, spin-polarised): 30 s (144 k-points, 2 steps) and 32 s (72 k-points, 7 steps) on 16 vCPUs (Intel Xeon).", "Our DFT code, PBEsol+U single point with band energies, 3 runs (24 atoms, 144 k-points, spin-polarised): from 28 s (bands at 15 k-points) to 88 s (bands at 141 k-points) on 16 vCPUs (Intel Xeon), summing to 2.7 min.", "Our DFT code, PBEsol+U DFPT permittivity and Born charges with their ground state (24 atoms, 100 k-points, further k-points of its own for the field's response, spin-polarised): 3.8 min on 16 vCPUs (Intel Xeon).", "phonopy, phonon spectrum and thermal properties from given force constants (12 atoms): 4 s on 4 vCPUs (AMD EPYC).", "phonopy, phonon density of states from given force constants (12 atoms): 2 s on 4 vCPUs (AMD EPYC).", "phonopy, phonon dispersion from given force constants (12 atoms): 2 s on 4 vCPUs (AMD EPYC).", "Together these used 473 vCPU-hours."]}}